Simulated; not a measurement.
{"formula": "FeAl2F9", "space_group": "P-3m1", "property": "surface energy and band edges", "of": {"face": "(1 0 -1 0)", "terminations": ["half a plane of F, with AlF at 0.73 Å, 2 F at 1.48 Å and FeF at 2.25 Å beneath it as cut", "half a plane of F, with AlF at 0.73 Å, 2 F at 1.48 Å and FeF at 2.25 Å beneath it as cut"]}, "method": {"name": "r²SCAN+U (U = 2.5 eV on Fe) on a slab, with HSE06 for the band edges that are marked so", "program": "dft", "known_error": "Magnets with a gap are untested, and on ten faces of other crystals ionisation energies were on average 0.8 eV too low in r²SCAN and 0.4 eV off in HSE06, and up to 1.7 and 1.1 too low. No slab in those tests had a U."}, "notes": ["The slab was started in the crystal's magnetic order, and no other was tried at the face.", "The band edges are the crystal's own, and leave out the face's states in the gap, which either side may hold.", "The moments are sizes, for each element's outermost atoms, however deep those lie. Each is within a sphere whose radius is about 0.4 of its atom's shortest bond, so a change in that bond at the face changes the value by that alone.", "The cut leaves half of one plane on each side, and a face that ends in a whole plane can have very different values.", "The cut breaks 12.0 Al–F (1.80 to 1.81 Å) bonds per nm², for the two new faces together.", "The slab's two sides end in the same planes, but their atoms may lie differently, so its energy and stress are their means, and any pair of numbers has one for each.", "With a U, the d or f electrons at a face may have several states, and no other was sought.", "The slab is bare and stoichiometric. A learned potential (PET-OMat) chose its cut and starting positions, from which r²SCAN+U relaxed it, with its middle held. A reconstruction may have been missed.", "The remaining notes are on the crystal's structure and ground state.", "In our tests on five chlorides and bromides, the gap in r²SCAN with a U was up to 1.5 eV too narrow. We have tested no fluoride, whose gap may be several eV too narrow.", "r²SCAN+U can choose the wrong magnetic order, or give one to a crystal that really has none."], "caution": "Some of these results are doubtful; see the notes after them.", "values": {"mean_surface_energy_J_per_m2": 0.83, "ionisation_energy_eV": [11.4, 11.39], "electron_affinity_eV": [7.16, 7.14], "ionisation_energy_hse06_eV": [12.49, 12.48], "electron_affinity_hse06_eV": [6.82, 6.8], "filled_surface_states_above_valence_top_eV": 1.08, "mean_tensile_surface_stress_averaged_over_directions_N_per_m": 0.2, "outer_atoms_move_out_from_slab_middle_A": [{"F": 0.44}, {"F": 0.44}], "moment_within_spheres_of_topmost_atoms_μB": [{"Fe": 3.91}, {"Fe": 3.91}], "their_moment_within_spheres_in_the_crystal_μB": [{"Fe": 4.13}, {"Fe": 4.13}]}, "structure": {"cell": {"a": 5.204, "c": 6.405}, "sites": [["Fe", "1a", 0, 0, 0], ["Al", "2d", "1/3", "2/3", 0.3423], ["F", "3f", 0.5, 0, 0.5], ["F", "6i", 0.1721, 0.8279, 0.1773]], "relaxed_in": "r²SCAN+U (U = 2.5 eV on Fe)", "starting_structure": "a calculated one, made by putting other elements into a structure from the Materials Project or the Crystallography Open Database and relaxing it with the learned potential PET-OMat", "slab": {"atoms": 120, "thickness_A": 22.5, "surface_cell": {"a": 8.25, "b": 8.25, "gamma": 78.2}}}, "ground_state": {"method": "r²SCAN+U", "program": "dft", "energy_above_hull_meV_per_atom": 25, "magnetic_order": "antiferromagnetic"}, "notes_on_the_results": {"notes": ["Relaxing moves F atoms by up to 1.6 Å, so the values are of a face that has rearranged, and may no longer end as it was cut.", "The surface stress isn't converged with thickness: a thinner slab gives 0.6 N/m."]}, "run_times": {"this_property": ["The learned potential PET-OMat, first guess at the structure, which DFT may not use (24 atoms): 13 s on 4 vCPUs (AMD EPYC).", "The learned potential PET-OMat, screening and relaxations of candidate slabs, 4 runs: from 5.3 min (at most 96 atoms, 1 face) to 15 min (at most 96 atoms, 9 faces) on 16 vCPUs, summing to 36 min.", "r²SCAN+U relaxation in a fixed cell, 7 runs (spin-polarised, cell with vacuum): from 33 s (48 atoms, 8 k-points, 6 steps) to 4.0 min (96 atoms, 8 k-points, 8 steps) on 16 vCPUs, summing to 13 min.", "r²SCAN+U single point, 14 runs (spin-polarised): from 6 s (24 atoms, 48 k-points) to 2.3 min (120 atoms, 9 k-points, cell with vacuum) on 16 vCPUs, summing to 13 min.", "r²SCAN+U single point with band energies, 4 runs (spin-polarised): from 7 s (24 atoms, 36 k-points, bands at 1 k-point) to 13 min (144 atoms, 6 k-points, bands at 17 k-points, cell with vacuum) on 16 vCPUs, summing to 19 min.", "r²SCAN+U single point with band energies (24 atoms, 24 k-points, bands at 1 k-point, spin-polarised): 12 s on 4 vCPUs (Intel Xeon).", "HSE06 single point with band energies (24 atoms, 24 k-points, bands at 2 k-points, spin-polarised): 30 s on 16 vCPUs (AMD EPYC).", "HSE06 single point, 3 runs (spin-polarised, cell with vacuum): from 3.2 min (48 atoms, 6 k-points) to 4.5 min (72 atoms, 4 k-points) on 16 vCPUs, summing to 12 min.", "Together these used 25 vCPU-hours.", "These runs were for 4 cuts of its faces together."]}}